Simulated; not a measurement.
{"formula": "ZnMoF6", "space_group": "R-3", "property": "band gap", "method": {"name": "HSE06, without phonons or spin–orbit coupling", "program": "dft", "known_error": "In our one test on a magnet of a 4d or 5d metal HSE06's gap was about 2 eV wider than the measured one, and in 44 magnetic insulators of 3d metals it missed by 0.7 eV on average."}, "notes": ["Those differ slightly, which adds to the error of any difference between the runs, and can by itself fail a check.", "The least direct gap is taken within one spin.", "An atomic sphere holds only a third to three quarters of a 4d or 5d ion's spin.", "Coordinates of k are in the reciprocal axes of the conventional cell.", "The remaining notes are on the crystal's structure and ground state.", "The gap in r²SCAN+U may be too narrow, but a U on Mo or W can also open a gap in a crystal that is really a metal.", "r²SCAN+U can choose the wrong magnetic order, or give one to a crystal that really has none."], "caution": "The crystal's structure or ground state is in some doubt; see the notes after the results.", "structure": {"cell": {"a": 5.077, "c": 14.115}, "sites": [["Zn", "3a", 0, 0, 0], ["Mo", "3b", 0, 0, 0.5], ["F", "18f", 0.0075, 0.3733, 0.2498]], "relaxed_in": "r²SCAN+U (U = 2.7 eV on Mo)", "starting_structure": "a calculated one from the Materials Project"}, "values": {"band_gap_eV": 2.29, "gap_type": "indirect", "valence_top_at": "zone-boundary point k = (0, 0.5, 1)", "conduction_bottom_at": "zone-boundary point k = (0.5, 0, 0.5)", "least_direct_gap_eV": 2.34, "least_direct_gap_at": "Γ", "sizes_of_the_largest_moments_within_atomic_spheres_μB": {"Mo": 1.13}}, "ground_state": {"method": "r²SCAN+U", "program": "dft", "energy_above_hull_meV_per_atom": 0, "band_gap_eV": 1.9, "magnetic_order": "ferromagnetic", "kind_of_order_is_decided_in_this_method": false}, "notes_on_the_results": {"notes": ["Both edges belong to the majority spin.", "The remaining notes are on the crystal's structure and ground state.", "The magnetic order is undecided, since the lowest states are too close to rank with confidence.", "The gap depends on the order: in r²SCAN+U and on the same k-points, another state, with opposed spins and no net moment, has a gap that is 0.05 eV wider."]}, "run_times": {"this_property": ["HSE06 single point (8 atoms, 4×4×4 k-mesh, spin-polarised): 11 s on 16 vCPUs (AMD EPYC).", "PBEsol+U single point, 2 runs (8 atoms, 25 k-points, spin-polarised): 5 to 6 s each on 4 vCPUs (AMD EPYC).", "PBEsol+U search for the lowest filling of the orbitals (8 atoms, 25 k-points, spin-polarised, light settings): 10 s on 4 vCPUs (AMD EPYC).", "HSE06 single point (8 atoms, 4×4×4 k-mesh, spin-polarised): 23 s on 16 vCPUs (AMD EPYC).", "Together these used 10 vCPU-minutes."]}}